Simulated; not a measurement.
{"material": "amorphous SiO₂/largely crystalline HfO₂ with an oxide layer of Ce, at 3.6×10¹⁴ cations/cm²", "family": "thinner and thicker dipole layers between amorphous silica and largely crystalline hafnia", "design": {"dopant": "Ce", "codopant": null, "share": 50, "cations": 4}, "added_cations_1e14_per_cm2": {"Ce": 3.63}, "method": "Learned potentials made this structure. NEP89 quenched the two films, and PET-MAD relaxed them, and then, with every mass set to 25 u, melted the middle of the stack at 5000 K, held it at 3200 K for 4.5 ps, cooled it to 1400 K in 9 ps and then to 100 K, and relaxed it. r²SCAN at 500 eV (PAW, Γ point, dipole correction) then relaxed it for up to 12 steps, towards 0.12 eV/Å. Atoms tagged 0 stayed where the potentials put them, and those tagged 2 moved as one body. The undoped stacks' and crystalline oxides' values were calculated beforehand in the DFT code, with the same PAW files. A threshold shift is the vacuum step of a blank, which is the same stack with a layer of HfO₂, less this stack's. The blank's layer has as many cations as this one. What HSE06 adds to the blank is taken from a blank with eight. No cell was tested for whether bonds still join the silica to the hafnia.", "check_against_measurements": "At this dose the method failed its check. With La, Al and Y, mean shifts from the blank were 0.165 V off, where predicting no shift gives 0.166, though the three came out in the measured order. From the stack with no layer, which wasn't the check's zero, they were 0.05 V off. The measured values were interpolated or scaled from other doses, and the other elements and quantities are unchecked at this one. No measured shift was compared for Ce.", "limits": "There is no silicon channel, gate metal or fixed charge, and the layer was put at the interface by hand. The potentials have no explicit long-range electrostatics. PET-MAD's energies favour large dipoles more than r²SCAN's do, so it probably exaggerates differences between layers. The slab's free faces can set its gap. The melt's height is fixed by an assumed volume for each oxide, which the added thickness mostly repeats.", "note": "This is one small glass. Its step scatters from glass to glass by 0.6 to 1.2 V, depending on the layer, so only the mean of many is a prediction. A state's shares are as the DFT code divides it among the atoms, and another division would give other shares.", "zero_of_the_shifts": "The blank only adds HfO₂ to HfO₂, which should shift nothing, yet its vacuum step lies 0.21 ± 0.05 V from that of the stack with no layer, for an unknown cause. So the zero of these shifts is unsure by about that much, and those from the blank were mostly more negative than the measured ones.", "threshold_shift_of_all_cells_V": {"mean": -0.343, "standard_error": 0.061, "cells": 125, "mean_from_the_stack_with_no_layer": -0.133}, "r2SCAN": {"vacuum_step_hafnia_less_silica_eV": -0.738, "slab_gap_eV": 1.178, "highest_filled_state_shares": {"O": 0.94, "Si": 0.0, "Hf": 0.05, "Ce": 0.01}, "lowest_empty_state_shares": {"O": 0.04, "Si": 0.0, "Hf": 0.0, "Ce": 0.95}, "threshold_shift_V": -0.45, "largest_force_left_eV_per_angstrom": 0.093, "dopants": {"Ce": {"effective_coordination_number": 3.93, "oxygen_bond_angstrom": 2.145, "share_of_its_oxygens_on_Si": 0.74, "share_of_its_oxygens_on_Hf": 0.37}}, "Si_O_Si_bridges": 42, "oxygens_on_one_Si": 14, "O_O_bonds": 0}, "structure_from_the_learned_potentials": {"cell_angstrom": [10.5, 10.5, 28.0], "elements": "O O O O O O Si O O O O O Si Si O O Si O O Si O O Si Si O O O Si O Si Si O O O O O Si O O O Si O O Si Si Si O Si Si Si Si Si O O Si Si O O O O O Si O O Si O O O O O O O Hf O Hf Hf O Hf Hf Hf O Hf O O O O O O O Hf Hf O Hf Hf O O O O Hf O O O Hf O O O O Hf O O O O O Hf O O O Hf Hf Hf O Hf O O O Hf Hf O O O O O O O O O O Hf Hf O O O Hf O Ce O O Ce O O O Ce O O Ce O", "tags": "110111010000111101000011111101010110011010100010111110011111100110000001211121212222122121212111212211212112111221112111122221221122122221211122111111111111", "positions_angstrom": [[6.543, 3.854, 10.869], [5.154, 4.237, 18.86], [5.738, 10.232, 6.248], [8.863, 4.821, 10.006], [4.282, 3.291, 12.0], [4.89, 2.166, 9.724], [6.43, 6.566, 7.477], [1.319, 6.798, 12.4], [1.25, 0.537, 7.361], [0.655, 1.933, 5.241], [3.642, 8.702, 6.687], [6.142, 5.999, 8.998], [9.863, 8.098, 15.394], [4.835, 6.358, 9.932], [10.072, 1.299, 9.033], [6.907, 1.75, 17.209], [0.728, 7.141, 7.878], [2.256, 1.906, 9.38], [9.621, 7.134, 5.331], [8.644, 1.46, 8.216], [10.139, 5.967, 7.635], [3.02, 0.403, 5.568], [3.254, 4.454, 11.498], [8.91, 4.026, 13.174], [8.877, 9.016, 14.39], [8.792, 2.999, 11.888], [8.842, 7.67, 12.068], [1.363, 5.176, 12.904], [0.461, 9.756, 5.136], [6.316, 0.263, 13.02], [0.999, 1.764, 8.398], [7.119, 0.682, 14.37], [2.16, 6.698, 7.225], [0.828, 7.317, 9.472], [6.178, 1.53, 12.02], [4.944, 6.432, 6.762], [1.363, 0.512, 5.745], [7.879, 2.432, 9.268], [6.769, 7.633, 13.86], [7.773, 0.113, 7.99], [3.684, 1.115, 9.506], [8.379, 9.39, 5.819], [5.012, 5.26, 15.3], [7.14, 9.61, 6.876], [4.124, 10.233, 6.626], [3.674, 7.267, 7.397], [3.805, 5.07, 10.123], [10.28, 2.947, 6.226], [1.909, 8.021, 13.307], [7.941, 8.474, 13.143], [3.376, 0.04, 12.459], [8.089, 3.498, 10.483], [1.398, 2.487, 15.711], [0.056, 8.493, 7.282], [9.87, 8.713, 5.829], [5.505, 2.659, 11.126], [9.544, 3.306, 14.54], [2.24, 9.347, 12.484], [9.809, 9.174, 16.649], [0.741, 8.172, 14.467], [7.527, 4.77, 13.429], [9.252, 5.818, 6.279], [8.962, 2.128, 6.764], [5.27, 6.788, 11.403], [0.386, 3.7, 15.39], [9.746, 4.379, 5.635], [3.961, 7.389, 8.992], [6.796, 8.162, 7.54], [7.65, 5.815, 6.684], [4.055, 0.388, 8.119], [0.745, 3.134, 7.541], [3.594, 0.226, 10.844], [5.18, 6.736, 21.334], [5.157, 1.747, 19.155], [5.203, 0.53, 17.434], [8.455, 5.736, 17.256], [5.179, 2.852, 22.807], [7.007, 8.506, 18.682], [3.43, 4.148, 22.437], [1.489, 0.784, 17.216], [1.68, 2.852, 22.81], [6.931, 9.399, 22.435], [10.43, 0.369, 21.049], [6.93, 2.898, 20.853], [3.164, 7.692, 14.284], [5.182, 8.104, 22.805], [5.18, 0.044, 22.859], [3.341, 1.678, 17.314], [3.428, 2.897, 20.852], [1.766, 5.68, 17.67], [3.43, 9.398, 22.435], [6.825, 6.976, 17.311], [6.928, 4.148, 22.437], [10.276, 2.965, 18.779], [3.942, 9.423, 16.974], [1.553, 4.221, 19.017], [3.43, 0.37, 21.046], [3.414, 6.967, 17.23], [8.678, 6.734, 21.335], [10.433, 8.148, 20.849], [9.154, 6.673, 15.606], [6.796, 9.712, 16.985], [10.43, 9.396, 22.436], [1.6, 1.72, 19.178], [3.431, 5.62, 21.048], [1.672, 9.494, 18.311], [5.281, 9.594, 19.056], [1.679, 6.734, 21.333], [8.622, 1.869, 19.327], [8.751, 4.288, 18.736], [7.299, 9.693, 12.309], [8.68, 8.103, 22.806], [8.679, 0.045, 22.864], [6.98, 3.092, 18.707], [10.127, 1.565, 17.249], [0.828, 7.315, 16.838], [10.431, 2.896, 20.855], [2.439, 8.462, 15.99], [10.393, 8.433, 18.64], [3.382, 3.106, 18.773], [8.937, 6.918, 18.882], [5.181, 1.485, 21.335], [3.431, 8.147, 20.85], [1.68, 5.294, 22.86], [5.179, 5.294, 22.862], [5.192, 5.611, 17.339], [1.68, 1.484, 21.337], [8.681, 2.853, 22.81], [3.298, 4.416, 17.135], [6.918, 4.462, 17.072], [8.676, 5.294, 22.863], [6.928, 5.62, 21.047], [1.697, 7.001, 19.236], [6.933, 8.149, 20.85], [1.679, 8.102, 22.804], [6.932, 0.372, 21.047], [1.681, 0.043, 22.863], [3.648, 8.38, 18.791], [10.429, 4.148, 22.439], [4.816, 10.104, 13.108], [5.104, 6.98, 19.176], [8.732, 9.47, 18.971], [8.682, 1.485, 21.338], [10.428, 5.62, 21.049], [5.606, 5.971, 13.464], [3.185, 5.294, 12.908], [2.889, 1.355, 13.253], [8.307, 0.443, 16.11], [1.855, 10.282, 15.59], [0.05, 4.486, 16.809], [1.628, 4.229, 11.52], [3.524, 2.621, 14.905], [10.133, 5.075, 12.733], [4.913, 1.434, 15.445], [9.906, 6.468, 10.774], [1.365, 4.68, 14.485]]}, "structure_after_r2SCAN": {"cell_angstrom": [10.5, 10.5, 28.0], "elements": "O O O O O O Si O O O O O Si Si O O Si O O Si O O Si Si O O O Si O Si Si O O O O O Si O O O Si O O Si Si Si O Si Si Si Si Si O O Si Si O O O O O Si O O Si O O O O O O O Hf O Hf Hf O Hf Hf Hf O Hf O O O O O O O Hf Hf O Hf Hf O O O O Hf O O O Hf O O O O Hf O O O O O Hf O O O Hf Hf Hf O Hf O O O Hf Hf O O O O O O O O O O Hf Hf O O O Hf O Ce O O Ce O O O Ce O O Ce O", "tags": "110111010000111101000011111101010110011010100010111110011111100110000001211121212222122121212111212211212112111221112111122221221122122221211122111111111111", "positions_angstrom": [[6.493, 3.87, 10.828], [4.96, 4.194, 18.789], [5.738, 10.232, 6.248], [8.808, 4.833, 9.96], [4.26, 3.337, 12.013], [4.832, 2.196, 9.72], [6.43, 6.566, 7.477], [1.208, 6.794, 12.309], [1.25, 0.537, 7.361], [0.655, 1.933, 5.241], [3.642, 8.702, 6.687], [6.142, 5.999, 8.998], [9.778, 8.004, 15.382], [4.818, 6.339, 9.918], [10.066, 1.305, 9.031], [6.731, 1.698, 17.14], [0.728, 7.141, 7.878], [2.244, 1.914, 9.38], [9.621, 7.134, 5.331], [8.644, 1.46, 8.216], [10.139, 5.967, 7.635], [3.02, 0.403, 5.568], [3.199, 4.452, 11.456], [8.838, 4.012, 13.092], [8.765, 8.958, 14.371], [8.727, 2.979, 11.815], [8.673, 7.585, 12.071], [1.284, 5.169, 12.814], [0.461, 9.756, 5.136], [6.225, 0.244, 12.973], [0.999, 1.764, 8.398], [7.01, 0.67, 14.321], [2.16, 6.698, 7.225], [0.787, 7.325, 9.476], [6.118, 1.523, 11.98], [4.944, 6.432, 6.762], [1.363, 0.512, 5.745], [7.84, 2.439, 9.221], [6.597, 7.636, 13.853], [7.773, 0.113, 7.99], [3.662, 1.113, 9.494], [8.379, 9.39, 5.819], [4.816, 5.145, 15.226], [7.14, 9.61, 6.876], [4.124, 10.233, 6.626], [3.674, 7.267, 7.397], [3.779, 5.056, 10.086], [10.28, 2.947, 6.226], [1.788, 8.02, 13.226], [7.8, 8.439, 13.152], [3.291, 0.024, 12.4], [8.031, 3.504, 10.428], [1.29, 2.475, 15.626], [0.056, 8.493, 7.282], [9.87, 8.713, 5.829], [5.458, 2.679, 11.115], [9.47, 3.28, 14.432], [2.14, 9.345, 12.408], [9.633, 9.124, 16.611], [0.601, 8.146, 14.358], [7.457, 4.744, 13.376], [9.252, 5.818, 6.279], [8.962, 2.128, 6.764], [5.238, 6.766, 11.387], [0.286, 3.688, 15.298], [9.746, 4.379, 5.635], [3.961, 7.389, 8.992], [6.796, 8.162, 7.54], [7.65, 5.815, 6.684], [4.055, 0.388, 8.119], [0.745, 3.134, 7.541], [3.561, 0.181, 10.791], [4.971, 6.694, 21.25], [4.96, 1.707, 19.076], [5.028, 0.487, 17.367], [8.24, 5.697, 17.157], [4.97, 2.81, 22.723], [6.814, 8.456, 18.609], [3.22, 4.106, 22.353], [1.339, 0.752, 17.125], [1.471, 2.811, 22.726], [6.722, 9.357, 22.351], [10.221, 0.327, 20.965], [6.72, 2.856, 20.769], [3.038, 7.684, 14.198], [4.973, 8.062, 22.721], [4.97, 0.002, 22.775], [3.185, 1.657, 17.22], [3.219, 2.855, 20.768], [1.552, 5.647, 17.584], [3.221, 9.357, 22.351], [6.611, 6.924, 17.226], [6.718, 4.106, 22.353], [10.081, 2.914, 18.702], [3.77, 9.397, 16.898], [1.346, 4.186, 18.931], [3.221, 0.328, 20.961], [3.195, 6.94, 17.153], [8.469, 6.692, 21.251], [10.224, 8.107, 20.764], [8.965, 6.614, 15.517], [6.607, 9.655, 16.914], [10.221, 9.354, 22.352], [1.412, 1.677, 19.08], [3.222, 5.579, 20.964], [1.496, 9.447, 18.215], [5.087, 9.55, 18.994], [1.47, 6.692, 21.249], [8.434, 1.825, 19.229], [8.57, 4.245, 18.614], [7.21, 9.663, 12.273], [8.471, 8.061, 22.722], [8.47, 0.003, 22.78], [6.792, 3.043, 18.624], [9.973, 1.531, 17.138], [0.618, 7.296, 16.663], [10.222, 2.854, 20.771], [2.299, 8.436, 15.899], [10.194, 8.407, 18.583], [3.184, 3.072, 18.699], [8.74, 6.89, 18.761], [4.972, 1.443, 21.25], [3.222, 8.106, 20.766], [1.47, 5.252, 22.776], [4.97, 5.252, 22.778], [4.985, 5.555, 17.279], [1.471, 1.442, 21.253], [8.472, 2.812, 22.726], [3.1, 4.399, 17.082], [6.707, 4.41, 16.988], [8.467, 5.252, 22.779], [6.719, 5.578, 20.963], [1.447, 6.963, 19.136], [6.724, 8.107, 20.765], [1.47, 8.061, 22.72], [6.723, 0.33, 20.963], [1.472, 0.002, 22.778], [3.453, 8.354, 18.716], [10.22, 4.106, 22.355], [4.725, 10.095, 13.059], [4.893, 6.934, 19.089], [8.524, 9.441, 18.91], [8.473, 1.444, 21.254], [10.218, 5.579, 20.965], [5.518, 5.914, 13.434], [3.091, 5.326, 12.835], [2.795, 1.356, 13.154], [8.164, 0.358, 16.094], [1.686, 10.252, 15.501], [-0.097, 4.473, 16.691], [1.581, 4.187, 11.46], [3.424, 2.601, 14.834], [10.052, 5.061, 12.62], [4.754, 1.339, 15.372], [9.796, 6.507, 10.733], [1.266, 4.666, 14.389]]}, "run_times": ["melt and quench of 2 cells with the learned potential PET-MAD, 64 runs (156 atoms): 2,606 to 5,207 s each on 4 vCPUs (AMD EPYC, Intel Xeon).", "r²SCAN relaxation, 128 runs (156 atoms): 310 to 4,120 s each on 16 vCPUs (AMD EPYC, Intel Xeon).", "HSE06 single point, 4 runs (156 atoms): 414 to 1,351 s each on 16 vCPUs (AMD EPYC)."]}